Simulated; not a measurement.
{"series": "the step X• + H₂ → X–H + H (X is the site's own atom), at the dangling bonds in a stack of SiO₂ on Si(001) (model 3)", "what_changes": "the site", "about": "These values are gathered from the members' own records, and the series may have further members that aren't given here. A pair of members is compared in the methods that have both. The methods disagree on it if two put it in opposite orders, each by more than any stated margin, and it's otherwise too close to tell if one is within that margin. Signs are counted likewise. A percentage is null where the mean size is within the margin. Agreement between methods doesn't show that they're right.", "quantities": [{"quantity": "the barrier from the start, in eV", "methods_and_checks": ["Plane-wave PAW DFT, with waves that fade out about a cutoff of 510 eV and end at 561, the one k-point (¼, ¼, ¼) and 0.01 eV of Gaussian smearing. A learned potential proposed each route, and r²SCAN and HSE06 each relaxed its ends and its elastic band, unless a member's note says otherwise. The other hybrids are single points on HSE06's path, and the other functionals on r²SCAN's. Each member has its own lowest route, so the partner atoms can differ, as well as what the series changes. A route has a start and an end. Each is this route's own local minimum, with the reactants or the products side by side, and their lowest form can lie well under it. A site alone was relaxed once from the clean stack's structure, with no search for lower forms. Against 10 measured activation energies of H₂'s reaction with dangling bonds and of the H's loss, with zero-point terms, HSE06 was 0.35 eV off on average (16% of their size). That missed our marks, but beat predicting no change between like cases. The others' mean misses were: HISS 0.36 eV (17%), r²SCAN 0.39 eV (18%). At the Si and Ge of a channel, its barriers counted from H₂ in the gas were on average 0.33 eV too low (21%), and its energies to free an H atom 0.48 eV too high (18%). Some of the measured barriers count from H₂ dissolved in the oxide, which could move that first error by 0.1 eV (6%) either way. Those are all in Si, SiGe, SiC or SiO₂, and no other material's, passivant's or step's energy was checked. On SiO₂ on Si(001) (model 3): The disorder of so small a cell leaves a built-in field of about 0.5 V/nm in the film, in HSE06, which shifts its levels with depth."], "members": [{"member": "a dangling bond on Si, backed by three O, at H113, 3.6 Å into the amorphous SiO₂ from interface 2, Si(001) under SiO₂", "HSE06": 0.46, "HISS": 0.47, "LC-ωPBE": 0.52, "r²SCAN": 0.46, "r²SCAN+rVV10": 0.47, "RPBE": 0.55}, {"member": "a dangling bond on Si, backed by three Si (a centre of the Pb family), at H106, 0.9 Å into the Si from interface 1, Si(001) under SiO₂", "note": "In HSE06 and r²SCAN the H that is given off ends bonded to Si93, and not as a free atom. The two paths differ in whether Si87–Si93 changes, so some of the functionals' spread may come from that.", "HSE06": 1.13, "HISS": 1.08, "LC-ωPBE": 1.02, "r²SCAN": 1.14, "r²SCAN+rVV10": 1.14, "RPBE": 1.28}, {"member": "a dangling bond on Si, backed by three Si (a model of the Pb1 centre), at H109, 1.0 Å into the Si from interface 1, Si(001) under SiO₂", "HSE06": 1.22, "HISS": 1.2, "LC-ωPBE": 1.19, "r²SCAN": 1.23, "r²SCAN+rVV10": 1.22, "RPBE": 1.33}, {"member": "a dangling bond on Si, backed by three Si, at H110, 0.8 Å into the Si from interface 2, Si(001) under SiO₂", "note": "In HSE06 the end lies under 0.03 eV below the top, and so is hardly a minimum. In r²SCAN the end reacted as it relaxed, so it was relaxed again with H209–H210 held apart, at about a learned potential's distance. It is no minimum, and energies that count from it depend on that distance. In r²SCAN the program warned that the band's barrier is doubtful. In r²SCAN no point of the path is higher than its end, which stands for the top.", "HSE06": 1.09, "HISS": 1.05, "LC-ωPBE": 0.98, "r²SCAN": 1.09, "r²SCAN+rVV10": 1.07, "RPBE": 1.22}, {"member": "a dangling bond on Si, backed by two Si and one O, at H111, 0.7 Å into the Si from interface 2, Si(001) under SiO₂", "note": "In HSE06 and r²SCAN the H that is given off ends bonded to Si12, and not as a free atom.", "HSE06": 0.47, "HISS": 0.62, "LC-ωPBE": 0.76, "r²SCAN": 0.43, "r²SCAN+rVV10": 0.43, "RPBE": 0.36}], "agreement": {"margin": 0.05, "all methods": {"on_each_member's_sign": {"agree": 5, "disagree": 0}, "on_each_pair's_order": {"agree": 7, "disagree": 1, "too_close_to_tell": 2}}, "HISS against HSE06": {"on_each_member's_sign": {"agree": 5, "disagree": 0}, "on_each_pair's_order": {"agree": 8, "disagree": 0, "too_close_to_tell": 2}, "mean_difference": 0.01, "mean_absolute_difference_as_percent_of_the_mean_size": 6.2, "mean_absolute_difference_in_changes_between_members_as_percent_of_their_mean_size": 20.6}, "LC-ωPBE against HSE06": {"on_each_member's_sign": {"agree": 5, "disagree": 0}, "on_each_pair's_order": {"agree": 8, "disagree": 0, "too_close_to_tell": 2}, "mean_difference": 0.02, "mean_absolute_difference_as_percent_of_the_mean_size": 13.7, "mean_absolute_difference_in_changes_between_members_as_percent_of_their_mean_size": 44.5}, "r²SCAN against HSE06": {"on_each_member's_sign": {"agree": 5, "disagree": 0}, "on_each_pair's_order": {"agree": 8, "disagree": 0, "too_close_to_tell": 2}, "mean_difference": -0.004, "mean_absolute_difference_as_percent_of_the_mean_size": 1.4, "mean_absolute_difference_in_changes_between_members_as_percent_of_their_mean_size": 5.0}, "r²SCAN+rVV10 against HSE06": {"on_each_member's_sign": {"agree": 5, "disagree": 0}, "on_each_pair's_order": {"agree": 8, "disagree": 0, "too_close_to_tell": 2}, "mean_difference": -0.008, "mean_absolute_difference_as_percent_of_the_mean_size": 1.8, "mean_absolute_difference_in_changes_between_members_as_percent_of_their_mean_size": 6.0}, "RPBE against HSE06": {"on_each_member's_sign": {"agree": 5, "disagree": 0}, "on_each_pair's_order": {"agree": 7, "disagree": 0, "too_close_to_tell": 3}, "mean_difference": 0.074, "mean_absolute_difference_as_percent_of_the_mean_size": 13.5, "mean_absolute_difference_in_changes_between_members_as_percent_of_their_mean_size": 25.7}}}, {"quantity": "the reverse barrier, in eV", "methods_and_checks": ["Plane-wave PAW DFT, with waves that fade out about a cutoff of 510 eV and end at 561, the one k-point (¼, ¼, ¼) and 0.01 eV of Gaussian smearing. A learned potential proposed each route, and r²SCAN and HSE06 each relaxed its ends and its elastic band, unless a member's note says otherwise. The other hybrids are single points on HSE06's path, and the other functionals on r²SCAN's. Each member has its own lowest route, so the partner atoms can differ, as well as what the series changes. A route has a start and an end. Each is this route's own local minimum, with the reactants or the products side by side, and their lowest form can lie well under it. A site alone was relaxed once from the clean stack's structure, with no search for lower forms. Against 10 measured activation energies of H₂'s reaction with dangling bonds and of the H's loss, with zero-point terms, HSE06 was 0.35 eV off on average (16% of their size). That missed our marks, but beat predicting no change between like cases. The others' mean misses were: HISS 0.36 eV (17%), r²SCAN 0.39 eV (18%). At the Si and Ge of a channel, its barriers counted from H₂ in the gas were on average 0.33 eV too low (21%), and its energies to free an H atom 0.48 eV too high (18%). Some of the measured barriers count from H₂ dissolved in the oxide, which could move that first error by 0.1 eV (6%) either way. Those are all in Si, SiGe, SiC or SiO₂, and no other material's, passivant's or step's energy was checked. On SiO₂ on Si(001) (model 3): The disorder of so small a cell leaves a built-in field of about 0.5 V/nm in the film, in HSE06, which shifts its levels with depth."], "members": [{"member": "a dangling bond on Si, backed by three O, at H113, 3.6 Å into the amorphous SiO₂ from interface 2, Si(001) under SiO₂", "HSE06": 0.16, "HISS": 0.25, "LC-ωPBE": 0.27, "r²SCAN": 0.07, "r²SCAN+rVV10": 0.08, "RPBE": 0.0}, {"member": "a dangling bond on Si, backed by three Si (a centre of the Pb family), at H106, 0.9 Å into the Si from interface 1, Si(001) under SiO₂", "note": "In HSE06 and r²SCAN the H that is given off ends bonded to Si93, and not as a free atom. The two paths differ in whether Si87–Si93 changes, so some of the functionals' spread may come from that.", "HSE06": 0.63, "HISS": 0.51, "LC-ωPBE": 0.41, "r²SCAN": 0.67, "r²SCAN+rVV10": 0.65, "RPBE": 0.78}, {"member": "a dangling bond on Si, backed by three Si (a model of the Pb1 centre), at H109, 1.0 Å into the Si from interface 1, Si(001) under SiO₂", "HSE06": 0.15, "HISS": 0.16, "LC-ωPBE": 0.19, "r²SCAN": 0.08, "r²SCAN+rVV10": 0.08, "RPBE": 0.17}, {"member": "a dangling bond on Si, backed by three Si, at H110, 0.8 Å into the Si from interface 2, Si(001) under SiO₂", "note": "In HSE06 the end lies under 0.03 eV below the top, and so is hardly a minimum. In r²SCAN the end reacted as it relaxed, so it was relaxed again with H209–H210 held apart, at about a learned potential's distance. It is no minimum, and energies that count from it depend on that distance. In r²SCAN the program warned that the band's barrier is doubtful. In r²SCAN no point of the path is higher than its end, which stands for the top.", "HSE06": 0.01, "HISS": 0.03, "LC-ωPBE": 0.04, "r²SCAN": 0.0, "r²SCAN+rVV10": 0.0, "RPBE": 0.0}, {"member": "a dangling bond on Si, backed by two Si and one O, at H111, 0.7 Å into the Si from interface 2, Si(001) under SiO₂", "note": "In HSE06 and r²SCAN the H that is given off ends bonded to Si12, and not as a free atom.", "HSE06": 0.49, "HISS": 0.63, "LC-ωPBE": 0.75, "r²SCAN": 0.48, "r²SCAN+rVV10": 0.48}], "agreement": {"margin": 0.05, "all methods": {"on_each_member's_sign": {"agree": 3, "disagree": 0, "too_close_to_tell": 2}, "on_each_pair's_order": {"agree": 7, "disagree": 2, "too_close_to_tell": 1}}, "HISS against HSE06": {"on_each_member's_sign": {"agree": 4, "disagree": 0, "too_close_to_tell": 1}, "on_each_pair's_order": {"agree": 8, "disagree": 1, "too_close_to_tell": 1}, "mean_difference": 0.028, "mean_absolute_difference_as_percent_of_the_mean_size": 26.4, "mean_absolute_difference_in_changes_between_members_as_percent_of_their_mean_size": 38.0}, "LC-ωPBE against HSE06": {"on_each_member's_sign": {"agree": 4, "disagree": 0, "too_close_to_tell": 1}, "on_each_pair's_order": {"agree": 8, "disagree": 1, "too_close_to_tell": 1}, "mean_difference": 0.044, "mean_absolute_difference_as_percent_of_the_mean_size": 45.8, "mean_absolute_difference_in_changes_between_members_as_percent_of_their_mean_size": 65.8}, "r²SCAN against HSE06": {"on_each_member's_sign": {"agree": 4, "disagree": 0, "too_close_to_tell": 1}, "on_each_pair's_order": {"agree": 9, "disagree": 0, "too_close_to_tell": 1}, "mean_difference": -0.028, "mean_absolute_difference_as_percent_of_the_mean_size": 15.3, "mean_absolute_difference_in_changes_between_members_as_percent_of_their_mean_size": 20.3}, "r²SCAN+rVV10 against HSE06": {"on_each_member's_sign": {"agree": 4, "disagree": 0, "too_close_to_tell": 1}, "on_each_pair's_order": {"agree": 9, "disagree": 0, "too_close_to_tell": 1}, "mean_difference": -0.03, "mean_absolute_difference_as_percent_of_the_mean_size": 13.2, "mean_absolute_difference_in_changes_between_members_as_percent_of_their_mean_size": 16.5}, "RPBE against HSE06": {"on_each_member's_sign": {"agree": 2, "disagree": 0, "too_close_to_tell": 2}, "on_each_pair's_order": {"agree": 4, "disagree": 0, "too_close_to_tell": 2}, "mean_difference": 0.0, "mean_absolute_difference_as_percent_of_the_mean_size": 35.8, "mean_absolute_difference_in_changes_between_members_as_percent_of_their_mean_size": 51.3}}}, {"quantity": "the reaction energy, in eV", "methods_and_checks": ["Plane-wave PAW DFT, with waves that fade out about a cutoff of 510 eV and end at 561, the one k-point (¼, ¼, ¼) and 0.01 eV of Gaussian smearing. A learned potential proposed each route, and r²SCAN and HSE06 each relaxed its ends and its elastic band, unless a member's note says otherwise. The other hybrids are single points on HSE06's path, and the other functionals on r²SCAN's. Each member has its own lowest route, so the partner atoms can differ, as well as what the series changes. A route has a start and an end. Each is this route's own local minimum, with the reactants or the products side by side, and their lowest form can lie well under it. A site alone was relaxed once from the clean stack's structure, with no search for lower forms. Against 10 measured activation energies of H₂'s reaction with dangling bonds and of the H's loss, with zero-point terms, HSE06 was 0.35 eV off on average (16% of their size). That missed our marks, but beat predicting no change between like cases. The others' mean misses were: HISS 0.36 eV (17%), r²SCAN 0.39 eV (18%). At the Si and Ge of a channel, its barriers counted from H₂ in the gas were on average 0.33 eV too low (21%), and its energies to free an H atom 0.48 eV too high (18%). Some of the measured barriers count from H₂ dissolved in the oxide, which could move that first error by 0.1 eV (6%) either way. Those are all in Si, SiGe, SiC or SiO₂, and no other material's, passivant's or step's energy was checked. On SiO₂ on Si(001) (model 3): The disorder of so small a cell leaves a built-in field of about 0.5 V/nm in the film, in HSE06, which shifts its levels with depth."], "members": [{"member": "a dangling bond on Si, backed by three O, at H113, 3.6 Å into the amorphous SiO₂ from interface 2, Si(001) under SiO₂", "HSE06": 0.3, "HISS": 0.23, "LC-ωPBE": 0.25, "r²SCAN": 0.39, "r²SCAN+rVV10": 0.39, "RPBE": 0.55}, {"member": "a dangling bond on Si, backed by three Si (a centre of the Pb family), at H106, 0.9 Å into the Si from interface 1, Si(001) under SiO₂", "note": "In HSE06 and r²SCAN the H that is given off ends bonded to Si93, and not as a free atom. The two paths differ in whether Si87–Si93 changes, so some of the functionals' spread may come from that.", "HSE06": 0.5, "HISS": 0.57, "LC-ωPBE": 0.61, "r²SCAN": 0.48, "r²SCAN+rVV10": 0.48, "RPBE": 0.5}, {"member": "a dangling bond on Si, backed by three Si (a model of the Pb1 centre), at H109, 1.0 Å into the Si from interface 1, Si(001) under SiO₂", "HSE06": 1.07, "HISS": 1.04, "LC-ωPBE": 1.0, "r²SCAN": 1.15, "r²SCAN+rVV10": 1.14, "RPBE": 1.15}, {"member": "a dangling bond on Si, backed by three Si, at H110, 0.8 Å into the Si from interface 2, Si(001) under SiO₂", "note": "In HSE06 the end lies under 0.03 eV below the top, and so is hardly a minimum. In r²SCAN the end reacted as it relaxed, so it was relaxed again with H209–H210 held apart, at about a learned potential's distance. It is no minimum, and energies that count from it depend on that distance. In r²SCAN the program warned that the band's barrier is doubtful. In r²SCAN no point of the path is higher than its end, which stands for the top.", "HSE06": 1.08, "HISS": 1.02, "LC-ωPBE": 0.94, "r²SCAN": 1.09, "r²SCAN+rVV10": 1.07, "RPBE": 1.22}, {"member": "a dangling bond on Si, backed by two Si and one O, at H111, 0.7 Å into the Si from interface 2, Si(001) under SiO₂", "note": "In HSE06 and r²SCAN the H that is given off ends bonded to Si12, and not as a free atom.", "HSE06": -0.01, "HISS": -0.01, "LC-ωPBE": 0.0, "r²SCAN": -0.05, "r²SCAN+rVV10": -0.05}], "agreement": {"margin": 0.05, "all methods": {"on_each_member's_sign": {"agree": 4, "disagree": 0, "too_close_to_tell": 1}, "on_each_pair's_order": {"agree": 8, "disagree": 1, "too_close_to_tell": 1}}, "HISS against HSE06": {"on_each_member's_sign": {"agree": 4, "disagree": 0, "too_close_to_tell": 1}, "on_each_pair's_order": {"agree": 9, "disagree": 0, "too_close_to_tell": 1}, "mean_difference": -0.018, "mean_absolute_difference_as_percent_of_the_mean_size": 7.8, "mean_absolute_difference_in_changes_between_members_as_percent_of_their_mean_size": 11.5}, "LC-ωPBE against HSE06": {"on_each_member's_sign": {"agree": 4, "disagree": 0, "too_close_to_tell": 1}, "on_each_pair's_order": {"agree": 9, "disagree": 0, "too_close_to_tell": 1}, "mean_difference": -0.028, "mean_absolute_difference_as_percent_of_the_mean_size": 12.8, "mean_absolute_difference_in_changes_between_members_as_percent_of_their_mean_size": 19.7}, "r²SCAN against HSE06": {"on_each_member's_sign": {"agree": 4, "disagree": 0, "too_close_to_tell": 1}, "on_each_pair's_order": {"agree": 9, "disagree": 0, "too_close_to_tell": 1}, "mean_difference": 0.024, "mean_absolute_difference_as_percent_of_the_mean_size": 8.1, "mean_absolute_difference_in_changes_between_members_as_percent_of_their_mean_size": 12.2}, "r²SCAN+rVV10 against HSE06": {"on_each_member's_sign": {"agree": 4, "disagree": 0, "too_close_to_tell": 1}, "on_each_pair's_order": {"agree": 9, "disagree": 0, "too_close_to_tell": 1}, "mean_difference": 0.018, "mean_absolute_difference_as_percent_of_the_mean_size": 7.8, "mean_absolute_difference_in_changes_between_members_as_percent_of_their_mean_size": 11.9}, "RPBE against HSE06": {"on_each_member's_sign": {"agree": 4, "disagree": 0}, "on_each_pair's_order": {"agree": 4, "disagree": 0, "too_close_to_tell": 2}, "mean_difference": 0.117, "mean_absolute_difference_as_percent_of_the_mean_size": 15.9, "mean_absolute_difference_in_changes_between_members_as_percent_of_their_mean_size": 27.8}}}, {"quantity": "the top's height over the separated reactants, with the site neutral, any molecule in the gas and any carrier at the band edge of Si, in eV", "methods_and_checks": ["Plane-wave PAW DFT, with waves that fade out about a cutoff of 510 eV and end at 561, the one k-point (¼, ¼, ¼) and 0.01 eV of Gaussian smearing. A learned potential proposed each route, and r²SCAN and HSE06 each relaxed its ends and its elastic band, unless a member's note says otherwise. The other hybrids are single points on HSE06's path, and the other functionals on r²SCAN's. Each member has its own lowest route, so the partner atoms can differ, as well as what the series changes. A route has a start and an end. Each is this route's own local minimum, with the reactants or the products side by side, and their lowest form can lie well under it. A site alone was relaxed once from the clean stack's structure, with no search for lower forms. Against 10 measured activation energies of H₂'s reaction with dangling bonds and of the H's loss, with zero-point terms, HSE06 was 0.35 eV off on average (16% of their size). That missed our marks, but beat predicting no change between like cases. The others' mean misses were: HISS 0.36 eV (17%), r²SCAN 0.39 eV (18%). At the Si and Ge of a channel, its barriers counted from H₂ in the gas were on average 0.33 eV too low (21%), and its energies to free an H atom 0.48 eV too high (18%). Some of the measured barriers count from H₂ dissolved in the oxide, which could move that first error by 0.1 eV (6%) either way. Those are all in Si, SiGe, SiC or SiO₂, and no other material's, passivant's or step's energy was checked. On SiO₂ on Si(001) (model 3): The disorder of so small a cell leaves a built-in field of about 0.5 V/nm in the film, in HSE06, which shifts its levels with depth."], "members": [{"member": "a dangling bond on Si, backed by three O, at H113, 3.6 Å into the amorphous SiO₂ from interface 2, Si(001) under SiO₂", "HSE06": 0.48, "HISS": 0.48, "LC-ωPBE": 0.56, "r²SCAN": 0.44, "r²SCAN+rVV10": 0.37, "RPBE": 0.65}, {"member": "a dangling bond on Si, backed by three Si (a centre of the Pb family), at H106, 0.9 Å into the Si from interface 1, Si(001) under SiO₂", "note": "In HSE06 and r²SCAN the H that is given off ends bonded to Si93, and not as a free atom. The two paths differ in whether Si87–Si93 changes, so some of the functionals' spread may come from that.", "HSE06": 1.26, "HISS": 1.17, "LC-ωPBE": 1.14, "r²SCAN": 1.2, "r²SCAN+rVV10": 1.1, "RPBE": 1.59}, {"member": "a dangling bond on Si, backed by three Si (a model of the Pb1 centre), at H109, 1.0 Å into the Si from interface 1, Si(001) under SiO₂", "HSE06": 1.39, "HISS": 1.32, "LC-ωPBE": 1.33, "r²SCAN": 1.34, "r²SCAN+rVV10": 1.24, "RPBE": 1.74}, {"member": "a dangling bond on Si, backed by three Si, at H110, 0.8 Å into the Si from interface 2, Si(001) under SiO₂", "note": "In HSE06 the end lies under 0.03 eV below the top, and so is hardly a minimum. In r²SCAN the end reacted as it relaxed, so it was relaxed again with H209–H210 held apart, at about a learned potential's distance. It is no minimum, and energies that count from it depend on that distance. In r²SCAN the program warned that the band's barrier is doubtful. In r²SCAN no point of the path is higher than its end, which stands for the top.", "HSE06": 1.38, "HISS": 1.3, "LC-ωPBE": 1.28, "r²SCAN": 1.33, "r²SCAN+rVV10": 1.23, "RPBE": 1.77}, {"member": "a dangling bond on Si, backed by two Si and one O, at H111, 0.7 Å into the Si from interface 2, Si(001) under SiO₂", "note": "In HSE06 and r²SCAN the H that is given off ends bonded to Si12, and not as a free atom.", "HSE06": 1.07, "HISS": 1.18, "LC-ωPBE": 1.33, "r²SCAN": 0.95, "r²SCAN+rVV10": 0.85, "RPBE": 1.21}], "agreement": {"margin": 0.05, "all methods": {"on_each_member's_sign": {"agree": 5, "disagree": 0}, "on_each_pair's_order": {"agree": 6, "disagree": 1, "too_close_to_tell": 3}}, "HISS against HSE06": {"on_each_member's_sign": {"agree": 5, "disagree": 0}, "on_each_pair's_order": {"agree": 8, "disagree": 0, "too_close_to_tell": 2}, "mean_difference": -0.026, "mean_absolute_difference_as_percent_of_the_mean_size": 6.3, "mean_absolute_difference_in_changes_between_members_as_percent_of_their_mean_size": 22.5}, "LC-ωPBE against HSE06": {"on_each_member's_sign": {"agree": 5, "disagree": 0}, "on_each_pair's_order": {"agree": 6, "disagree": 1, "too_close_to_tell": 3}, "mean_difference": 0.012, "mean_absolute_difference_as_percent_of_the_mean_size": 11.1, "mean_absolute_difference_in_changes_between_members_as_percent_of_their_mean_size": 44.1}, "r²SCAN against HSE06": {"on_each_member's_sign": {"agree": 5, "disagree": 0}, "on_each_pair's_order": {"agree": 9, "disagree": 0, "too_close_to_tell": 1}, "mean_difference": -0.064, "mean_absolute_difference_as_percent_of_the_mean_size": 5.7, "mean_absolute_difference_in_changes_between_members_as_percent_of_their_mean_size": 8.0}, "r²SCAN+rVV10 against HSE06": {"on_each_member's_sign": {"agree": 5, "disagree": 0}, "on_each_pair's_order": {"agree": 9, "disagree": 0, "too_close_to_tell": 1}, "mean_difference": -0.158, "mean_absolute_difference_as_percent_of_the_mean_size": 14.2, "mean_absolute_difference_in_changes_between_members_as_percent_of_their_mean_size": 10.8}, "RPBE against HSE06": {"on_each_member's_sign": {"agree": 5, "disagree": 0}, "on_each_pair's_order": {"agree": 9, "disagree": 0, "too_close_to_tell": 1}, "mean_difference": 0.276, "mean_absolute_difference_as_percent_of_the_mean_size": 24.7, "mean_absolute_difference_in_changes_between_members_as_percent_of_their_mean_size": 31.9}}}, {"quantity": "the reaction energy between the separated reactants and products, in eV", "methods_and_checks": ["Plane-wave PAW DFT, with waves that fade out about a cutoff of 510 eV and end at 561, the one k-point (¼, ¼, ¼) and 0.01 eV of Gaussian smearing. A learned potential proposed each route, and r²SCAN and HSE06 each relaxed its ends and its elastic band, unless a member's note says otherwise. The other hybrids are single points on HSE06's path, and the other functionals on r²SCAN's. Each member has its own lowest route, so the partner atoms can differ, as well as what the series changes. A route has a start and an end. Each is this route's own local minimum, with the reactants or the products side by side, and their lowest form can lie well under it. A site alone was relaxed once from the clean stack's structure, with no search for lower forms. Against 10 measured activation energies of H₂'s reaction with dangling bonds and of the H's loss, with zero-point terms, HSE06 was 0.35 eV off on average (16% of their size). That missed our marks, but beat predicting no change between like cases. The others' mean misses were: HISS 0.36 eV (17%), r²SCAN 0.39 eV (18%). At the Si and Ge of a channel, its barriers counted from H₂ in the gas were on average 0.33 eV too low (21%), and its energies to free an H atom 0.48 eV too high (18%). Some of the measured barriers count from H₂ dissolved in the oxide, which could move that first error by 0.1 eV (6%) either way. Those are all in Si, SiGe, SiC or SiO₂, and no other material's, passivant's or step's energy was checked. On SiO₂ on Si(001) (model 3): The disorder of so small a cell leaves a built-in field of about 0.5 V/nm in the film, in HSE06, which shifts its levels with depth."], "members": [{"member": "a dangling bond on Si, backed by three O, at H113, 3.6 Å into the amorphous SiO₂ from interface 2, Si(001) under SiO₂", "HSE06": 0.3, "HISS": 0.22, "LC-ωPBE": 0.26, "r²SCAN": 0.44, "r²SCAN+rVV10": 0.42, "RPBE": 0.52}, {"member": "a dangling bond on Si, backed by three Si (a centre of the Pb family), at H106, 0.9 Å into the Si from interface 1, Si(001) under SiO₂", "note": "In HSE06 and r²SCAN the H that is given off ends bonded to Si93, and not as a free atom. The two paths differ in whether Si87–Si93 changes, so some of the functionals' spread may come from that.", "HSE06": 1.09, "HISS": 1.02, "LC-ωPBE": 0.96, "r²SCAN": 1.22, "r²SCAN+rVV10": 1.2, "RPBE": 1.31}, {"member": "a dangling bond on Si, backed by three Si (a model of the Pb1 centre), at H109, 1.0 Å into the Si from interface 1, Si(001) under SiO₂", "HSE06": 1.22, "HISS": 1.15, "LC-ωPBE": 1.11, "r²SCAN": 1.35, "r²SCAN+rVV10": 1.32, "RPBE": 1.46}, {"member": "a dangling bond on Si, backed by three Si, at H110, 0.8 Å into the Si from interface 2, Si(001) under SiO₂", "note": "In HSE06 the end lies under 0.03 eV below the top, and so is hardly a minimum. In r²SCAN the end reacted as it relaxed, so it was relaxed again with H209–H210 held apart, at about a learned potential's distance. It is no minimum, and energies that count from it depend on that distance. In r²SCAN the program warned that the band's barrier is doubtful. In r²SCAN no point of the path is higher than its end, which stands for the top.", "HSE06": 1.17, "HISS": 1.09, "LC-ωPBE": 1.03, "r²SCAN": 1.28, "r²SCAN+rVV10": 1.25, "RPBE": 1.4}, {"member": "a dangling bond on Si, backed by two Si and one O, at H111, 0.7 Å into the Si from interface 2, Si(001) under SiO₂", "note": "In HSE06 and r²SCAN the H that is given off ends bonded to Si12, and not as a free atom.", "HSE06": 1.2, "HISS": 1.13, "LC-ωPBE": 1.09, "r²SCAN": 1.3, "r²SCAN+rVV10": 1.27, "RPBE": 1.44}], "agreement": {"margin": 0.05, "all methods": {"on_each_member's_sign": {"agree": 5, "disagree": 0}, "on_each_pair's_order": {"agree": 6, "disagree": 0, "too_close_to_tell": 4}}, "HISS against HSE06": {"on_each_member's_sign": {"agree": 5, "disagree": 0}, "on_each_pair's_order": {"agree": 7, "disagree": 0, "too_close_to_tell": 3}, "mean_difference": -0.074, "mean_absolute_difference_as_percent_of_the_mean_size": 7.4, "mean_absolute_difference_in_changes_between_members_as_percent_of_their_mean_size": 1.5}, "LC-ωPBE against HSE06": {"on_each_member's_sign": {"agree": 5, "disagree": 0}, "on_each_pair's_order": {"agree": 7, "disagree": 0, "too_close_to_tell": 3}, "mean_difference": -0.106, "mean_absolute_difference_as_percent_of_the_mean_size": 10.6, "mean_absolute_difference_in_changes_between_members_as_percent_of_their_mean_size": 11.3}, "r²SCAN against HSE06": {"on_each_member's_sign": {"agree": 5, "disagree": 0}, "on_each_pair's_order": {"agree": 7, "disagree": 0, "too_close_to_tell": 3}, "mean_difference": 0.122, "mean_absolute_difference_as_percent_of_the_mean_size": 12.2, "mean_absolute_difference_in_changes_between_members_as_percent_of_their_mean_size": 5.1}, "r²SCAN+rVV10 against HSE06": {"on_each_member's_sign": {"agree": 5, "disagree": 0}, "on_each_pair's_order": {"agree": 6, "disagree": 0, "too_close_to_tell": 4}, "mean_difference": 0.096, "mean_absolute_difference_as_percent_of_the_mean_size": 9.6, "mean_absolute_difference_in_changes_between_members_as_percent_of_their_mean_size": 6.7}, "RPBE against HSE06": {"on_each_member's_sign": {"agree": 5, "disagree": 0}, "on_each_pair's_order": {"agree": 7, "disagree": 0, "too_close_to_tell": 3}, "mean_difference": 0.23, "mean_absolute_difference_as_percent_of_the_mean_size": 23.1, "mean_absolute_difference_in_changes_between_members_as_percent_of_their_mean_size": 3.1}}}]}